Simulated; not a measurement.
{"formula": "Sc5AgAu4", "space_group": "P4/mmm", "property": "relaxed structure and formation energy", "method": {"name": "r²SCAN", "program": "our DFT code", "known_error": "On alloys and other crystals with few anions or none in our tests, it missed measured formation enthalpies by 0.05 eV per atom and volumes by 1.5% on average. Its competing phases and elements may have used any of our builds. Put on one zero, their energies agreed within 0.13 meV per atom in nine of ten, but about one magnetic run in fifty ended in another state."}, "notes": ["A learned potential took the relaxation's first steps, and DFT finished it. No distortion of lower symmetry was looked for, except any that an order of spins or orbitals brings, so the crystal may be unstable against one.", "The values with spin–orbit coupling rest on a further run, with no atom moved. All the others leave it out. In our tests on six compounds, our DFT code and VASP differed by 0.01 eV per atom on average in the coupling's effect on the formation energy.", "The hull is built from a list of measured and predicted phases of these elements, in the same method. Most of those were relaxed by a learned potential and then loosely by DFT, which in a few left the potential's cell as it was.", "In our tests the cohesive energies of 22 transition metals missed by 0.4 eV per atom on average, and a compound carries its elements' errors in proportion.", "The states at the Fermi level are averaged over about 0.1 eV.", "A label such as Sc1 counts that element's sites, in the structure's order.", "The formation energy is relative to hcp Sc (ferromagnetic in r²SCAN, unlike the real metal; the moments lower that metal by about 40 meV per Sc atom), fcc Ag and fcc Au.", "Our list of phases has no other structure of this formula, so none was compared."], "values": {"formation_energy_eV_per_atom": -0.742, "energy_above_hull_meV_per_atom": 11, "cohesive_energy_eV_per_atom": 4.41, "band_gap_eV": 0.0, "states_at_fermi_level_per_eV_per_atom": 0.61, "unenhanced_sommerfeld_coefficient_mJ_per_K2_per_mol_of_atoms": 1.43, "density_g_per_cm3": 9.55, "volume_Å3_per_atom": 19.49, "magnetic_order": "none", "formation_energy_with_spin_orbit_eV_per_atom": -0.769, "band_gap_with_spin_orbit_eV": 0.0, "states_at_fermi_level_with_spin_orbit_per_eV_per_atom": 0.64, "dimensions_of_bonding": 3, "is_polar": false, "nearest_neighbours_Å": {"Sc–Au": 2.91, "Sc–Ag": 2.96}, "neighbours": {"Sc1": "8 Au at 2.94 Å and 6 Sc (2 at 3.37 and 4 at 3.39 Å)", "Sc2": "8 Au (4 at 2.92 and 4 at 2.95 Å) and 6 Sc (1 at 3.36, 1 at 3.37 and 4 at 3.39 Å)", "Sc3": "4 Au at 2.91 Å, 4 Ag at 2.96 Å and 6 Sc (1 at 3.36, 4 at 3.39 and 1 at 3.48 Å)", "Ag": "8 Sc at 2.96 Å, 2 Au at 3.39 Å and 4 Ag at 3.39 Å", "Au1": "8 Sc (4 at 2.92 and 4 at 2.94 Å) and 6 Au (1 at 3.38, 4 at 3.39 and 1 at 3.41 Å)", "Au2": "8 Sc (4 at 2.91 and 4 at 2.95 Å), 5 Au (1 at 3.38 and 4 at 3.39 Å) and 1 Ag at 3.39 Å"}, "lowest_mixture_of_other_formulas": [{"formula": "ScAu", "space_group": "Cmcm", "share_of_atoms": 0.7, "formation_energy_eV_per_atom": -0.86, "structure_is_by_analogy": true}, {"formula": "ScAg2", "space_group": "I4/mmm", "share_of_atoms": 0.15, "formation_energy_eV_per_atom": -0.292, "structure_is_from": "the Materials Project"}, {"formula": "Sc2Au", "space_group": "Pnma", "share_of_atoms": 0.15, "formation_energy_eV_per_atom": -0.715, "structure_is_from": "the Materials Project"}], "energy_above_that_mixture_meV_per_atom": 11}, "structure": {"cell": {"a": 3.391, "c": 16.943}, "sites": [["Sc", "1a", 0, 0, 0], ["Sc", "2g", 0, 0, 0.199], ["Sc", "2g", 0, 0, 0.3973], ["Ag", "1d", 0.5, 0.5, 0.5], ["Au", "2h", 0.5, 0.5, 0.1005], ["Au", "2h", 0.5, 0.5, 0.3]], "relaxed_in": "r²SCAN", "before_relaxation": {"source": "a calculated one from the Alexandria database", "space_group": "P4/mmm", "cell": {"a": 3.398, "c": 17.162}, "sites": [["Sc", "1a", 0, 0, 0], ["Sc", "2g", 0, 0, 0.199], ["Sc", "2g", 0, 0, 0.3975], ["Ag", "1d", 0.5, 0.5, 0.5], ["Au", "2h", 0.5, 0.5, 0.1001], ["Au", "2h", 0.5, 0.5, 0.3002]]}}, "notes_on_the_results": {"notes": ["The ScAu in the mixture lies 5 meV per atom below a measured form, which is in space group Pm-3m (COD 1510291).", "The relaxed crystal is itself among the listed phases, one from Alexandria.", "No lower state came from starting with parallel or opposed spins."]}, "run_times": {"relaxation_and_ground_state": ["The learned potential PET-MAD, first guess at the structure, which DFT may not use (10 atoms): 12 s on 4 vCPUs (AMD EPYC).", "Our DFT code, r²SCAN single point, 10 runs (10 atoms): from 14 s (50 k-points, spin-polarised) to 27 s (256 k-points, spin-polarised, light settings) on 4 vCPUs (AMD EPYC), summing to 3.5 min.", "Our DFT code, r²SCAN single point, 2 runs (20 atoms, 128 k-points, spin-polarised, light settings): 12 to 16 s each on 16 vCPUs (AMD EPYC).", "Our DFT code, r²SCAN relaxation (10 atoms, 256 k-points, 4 steps): 10 s on 16 vCPUs (AMD EPYC).", "Our DFT code, r²SCAN single point with band energies (10 atoms, 256 k-points, bands at 141 k-points): 10 s on 16 vCPUs (AMD EPYC).", "Our DFT code, r²SCAN single point with density of states (10 atoms, 98 k-points, 784-point k-mesh for the density of states): 23 s on 4 vCPUs (AMD EPYC).", "Our DFT code, r²SCAN+SOC single point with density of states (10 atoms, 98 k-points, 784-point k-mesh for the density of states): 23 s on 16 vCPUs (AMD EPYC).", "Together these used 35 vCPU-minutes."]}}